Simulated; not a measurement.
{"formula": "Zn2InF8", "space_group": "P-1", "property": "magnetocrystalline anisotropy and orbital moments", "method": {"name": "r²SCAN with spin–orbit coupling, by second variation with a local stand-in for r²SCAN's exchange–correlation kernel in the spins' response", "program": "dft", "known_error": "Our tests hardly cover such a crystal, and so don't give its error."}, "notes": ["These values belong to the calculated collinear order, which may well not be the real one, and another order would have others.", "Orbital moments are means over a site's atoms, within atomic spheres, in second variation, and positive where parallel to the atom's spin.", "The finest k-mesh has 1,152 points, with 85 empty bands and a smearing of 0.05 eV.", "The anisotropy is for 0 K, and includes the dipolar energy. We haven't tested the orbital moments against measurements.", "An element's sites are numbered as they come in the structure.", "The remaining notes are on the crystal's structure and ground state.", "By the formula's charges, its anions' p bands have holes, which r²SCAN+rVV10 tends to spread too far. A real crystal would probably trap those, on single anions or between two, and so have a wider gap.", "r²SCAN+rVV10 can choose the wrong magnetic order, or give one to a crystal that really has none."], "caution": "Some of these results are doubtful; see the notes after them.", "structure": {"cell": {"a": 3.216, "b": 4.769, "c": 9.613, "alpha": 97.69, "beta": 92.36, "gamma": 107.57}, "sites": [["Zn", "2i", 0.3043, 0.5431, 0.3584], ["In", "1a", 0, 0, 0], ["F", "2i", 0.1245, 0.2577, 0.1956], ["F", "2i", 0.0868, 0.2502, 0.6846], ["F", "2i", 0.3769, 0.7057, 0.5574], ["F", "2i", 0.3974, 0.757, 0.0605]], "relaxed_in": "r²SCAN+rVV10", "starting_structure": "a calculated one from the Alexandria database"}, "values": {"anisotropy_constant_MJ_per_m3": 0.0057, "anisotropy_energy_meV_per_magnetic_atom": 0.0024, "easy_axis": "[−0.62 1 0.27]", "hard_axis": "[1 0.57 −0.12]", "direction_is_clear_of_the_known_error": false, "spin_magnetisation_T": 0.08, "orbital_moments_μB": {"spins along [−0.62 1 0.27]": {"Zn": 0.008}, "spins along [1 0.05 0.53]": {"Zn": 0.008}}}, "ground_state": {"method": "r²SCAN+rVV10", "program": "dft", "energy_above_hull_meV_per_atom": 111, "magnetic_order": "ferromagnetic", "kind_of_order_is_decided_in_this_method": false}, "notes_on_the_results": {"notes": ["These values may be far off, even in sign, since it is an insulator whose Zn has 5 of one spin's d orbitals, and 5 of the other's, over 80% full.", "Spin–orbit coupling is added to the collinear state by second variation. In r²SCAN the spin moments within atomic spheres are Zn 0.17, F1 0.06, F2 0.12, F3 0.15 μB. Without spin–orbit coupling, and on a rough k-mesh, the gap is about 0.2 eV.", "The easiest direction comes out as [−0.62 1 0.27]. Spins along [1 0.05 0.53] cost 0.0024 meV per magnetic atom more, and along [1 0.57 −0.12], the hardest, 0.0661. The barrier between the first two is K = 0.0057 MJ/m³. K is less than semilocal functionals usually miss by in an insulator, so which direction is easier isn't settled.", "In meV per magnetic atom, the energy along [1 0.05 0.53] less that along [−0.62 1 0.27] is made of +0.0023 from spin–orbit coupling in second variation and +0.0002 from the dipolar fields of every atom's moment, an anion's too (without a sample's shape). Half the change in each element's spin–orbit energy is Zn +0.0011, In −0.0001, F +0.0015. That splits what two elements cause together equally between them, and would add up to the first part if second order were exact.", "The anisotropy field 2|K|/M would be 0.169 T and the hardness 1.00, but no field, magnetic hardness or energy product is given as a value, since K's sign isn't settled.", "The remaining notes are on the crystal's structure and ground state.", "The crystal's relaxation moved far from the starting structure.", "The magnetic order is undecided, since the lowest states are too close to rank with confidence.", "The gap depends on the order: in r²SCAN+rVV10 and on the same k-points, another state, with opposed spins and no net moment, has a gap that is 0.07 eV wider."]}, "run_times": {"this_property": ["r²SCAN single point with force-theorem magnetic anisotropy, 2 runs (11 atoms, 144 k-points, spin-polarised): 34 s and 2.8 min (1,152-point k-mesh for the non-self-consistent bands) on 16 vCPUs (AMD EPYC).", "pymatgen, Ewald sums of magnetic dipoles: 1 s on 4 vCPUs (AMD EPYC).", "Together these used 53 vCPU-minutes."]}}